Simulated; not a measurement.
{"property": "cleavage", "host": "NbAl3", "host_structure": "D0₂₂", "plane": "(1 0 1)", "series": ["The cleavage of D0₂₂ NbAl3", "The cleavage of D0₂₂ crystals on (1 0 1)"], "definition": "The work of separation is the energy to part the crystal at a cut, per unit area, and so is the sum of the two new faces' energies. The rigid one moves the two sides apart with no atom relaxed, and the traction is its slope with the opening. The cut is the one with the lowest relaxed work that was found in the plane's own cell, and the lowest work also counts any wider cell that was searched. Griffith's toughness is the stress intensity at which a sharp mode-I crack on this plane releases the lowest work, by anisotropic elasticity in plane strain. It is given as a range over the directions of the crack's front. It leaves out lattice trapping and plastic flow, so a ductile metal's real toughness is far higher. The z axis is the plane's normal, so a slab's upper face is (1 0 1).", "method": "r²SCAN in VASP 6.6.1 (a patched build), on 20 atoms that are 17.5 Å thick, in a cell of 3.83 × 5.07 Å at 68°, with about 12.5 Å of vacuum once they're apart. The learned potential PET-MAD ranked 4 cuts of the plane's own cell, and searched the lowest for other forms, in 120 relaxations from shakes and bursts of heat. It searched 2 doubled cells likewise, for reconstructions and stepped cuts, in 812 more. r²SCAN then relaxed the starts that are listed, and every value and structure here is DFT's. No atom was added or removed, and a reconstruction of a longer period would be missed. Proposed forms in which a layer peels off were left out, since in a metastable crystal they begin another phase. So were clean faces on which the search's heat or hard shakes had put an atom on another element's site, or sunk one metal below another, which takes diffusion. The slab's middle, with 6 of its atoms, was held as in the crystal. The rest was relaxed on 45 k-points, and the energy is on 125 k-points, with Methfessel–Paxton smearing of 0.2 eV and, where its faces differ, a dipole correction. A relaxation had that only if the slab has a gap and its two vacuum levels differ by over 1 eV. The closed cell has the same points in the plane, and its cut was opened by lengthening its third vector, with fewer points along that as it opens, which can move the curve's tail by up to 3% of the work. All values are from plane waves to 600 eV and the PAW datasets Nb_sv_GW and Al. Stresses were corrected for the basis's Pulay stress. Moments, parallel on each face, were tried on any d elements among the atoms that lose bonds. A magnetic state is given if it's over 4 meV lower, so where moments are just setting in, a traction can be too high by a few per cent of the peak. PBEsol, RPBE and r²SCAN+rVV10 repeated the key energies, and the traction at r²SCAN's peak, as single points on its structures, strained to their own lattices, but for r²SCAN+rVV10, which is on r²SCAN's. The other functionals had the starting moments of r²SCAN's magnetic states, and tried no others. Bader's charges are from critic2. Neighbours are listed out to 3.31 Å, or to 1.22 times the nearest one's distance if that is more, and gaps are those on the k-mesh. There is no spin–orbit coupling, zero-point motion or temperature.", "known_errors": "The main method missed its check against published measurements, most of them taken from abstracts or at second hand: Griffith's toughness was off by 64% (1.3 MPa√m) at the median of 12 measured planes of metallic crystals, and too low in 9, as plastic flow adds to the real one, and the order was right in 60% of the pairs whose measurements differ by over 30%. The plane of lowest toughness was one that is seen to cleave most readily in 36 of 47 crystals. In a sample of planes, a finer k-mesh or a thicker slab moved the work by under 1%, but by 3% where a face reconstructs deeply. Single points in a second code, our DFT code, on the same structures gave most works within 2%, and all within about 4%. With dispersion a slab still attracts its images: twice the vacuum raised such functionals' works by up to 0.013 J/m², which is 3% of a layered crystal's. A harder search of the wider cells was then added wherever a wider form competes, except in metallic elements, but such a plane may have a still lower one. The traction is that of the cut of the lowest rigid work, and on the learned potential another cut's peak is over 10% lower in 4% of planes.", "doubts": ["Some of these results are doubtful; see the notes after them."], "rigid_work_of_separation_J_per_m2": {"r2SCAN": 4.7, "PBEsol": 4.77, "RPBE": 4.1, "r2SCAN+rVV10": 5.08}, "relaxed_work_of_separation_J_per_m2": {"r2SCAN": 4.6, "PBEsol": 4.66, "RPBE": 3.99, "r2SCAN+rVV10": 4.98}, "relaxed_work_of_separation_in_a_wider_cell_J_per_m2": {"r2SCAN": 4.18, "PBEsol": 4.27, "RPBE": 3.62, "r2SCAN+rVV10": 4.56}, "agreement_on_the_lowest_work": "The methods span 0.94 J/m², or 23% of their mean size.", "peak_traction_GPa": {"r2SCAN": 28.7, "PBEsol": 27.2, "RPBE": 24.6, "r2SCAN+rVV10": 29.3}, "agreement_on_the_traction": "The methods span 4.7 GPa, or 17% of their mean size.", "opening_at_the_peak_r2SCAN_ang": 0.67, "Griffith_toughness_r2SCAN_MPa_sqrt_m": [1.06, 1.08], "stiffness_along_the_normal_r2SCAN_GPa": 272, "cut": {"bonds_broken_in_the_cell": "2 Nb–Al of 2.71 Å, 2 Al–Al of 2.71 Å, 4 Al–Al of 2.87 Å, 2 Nb–Al of 2.87 Å", "outermost_atoms": "1 Al on both faces", "gap_between_its_atomic_planes_ang": 0.87, "bonds_broken_per_nm2": 55.6, "rigid_work_per_broken_bond_r2SCAN_eV": 0.53}, "perfect_crystal_r2SCAN": {"space_group": "I4/mmm (139)", "conventional_cell_to_which_the_indices_refer": {"a_ang": 3.832, "c_ang": 8.572}, "atoms": [{"element": "Al", "neighbours_ang": "4 Nb at 2.710, 8 Al at 2.875", "bader_charge_e": 0.34}, {"element": "Al", "neighbours_ang": "4 Al at 2.710, 4 Al at 2.875, 4 Nb at 2.875", "bader_charge_e": 0.14}, {"element": "Nb", "neighbours_ang": "4 Al at 2.710, 8 Al at 2.875", "bader_charge_e": -0.62}]}, "rigid_opening_r2SCAN": {"columns": ["opening_ang", "energy_J_per_m2", "traction_GPa", "largest_moment_muB"], "rows": ["0 | 0.0 | 0.02 | –", "0.15 | 0.106 | 13.2 | –", "0.3 | 0.371 | 21.5 | –", "0.45 | 0.733 | 26.3 | –", "0.6 | 1.145 | 28.5 | –", "0.67 | 1.346 | 28.7 | –", "0.8 | 1.717 | 28.1 | –", "1.05 | 2.382 | 24.7 | –", "1.4 | 3.14 | 18.5 | –", "1.9 | 3.848 | 10.4 | –", "2.6 | 4.338 | 4.51 | 0.62", "3.6 | 4.595 | 1.34 | 0.7", "apart | 4.704 | – | 0.69"]}, "starts_on_the_coarser_mesh_r2SCAN": [{"start": "the rigid cut", "work_J_per_m2": 4.6, "ended": "as the one given"}, {"start": "the rigid cut", "cut": {"bonds_broken_in_the_cell": "2 Nb–Al of 2.71 Å, 2 Al–Al of 2.71 Å, 4 Nb–Al of 2.87 Å, 2 Al–Al of 2.87 Å", "outermost_atoms": "1 Al on the upper face and 1 Nb on the lower", "gap_between_its_atomic_planes_ang": 0.87}, "work_J_per_m2": 5.5}, {"start": "a shake of the best", "work_J_per_m2": 4.6}, {"start": "the potential's lowest", "cells": 2, "cut": "another, which is stepped", "work_J_per_m2": 4.21}, {"start": "the potential's lowest", "cells": 2, "cut": "another, which is stepped", "work_J_per_m2": 4.59}, {"start": "a trial of moments", "cells": 2, "cut": "another, which is stepped", "work_J_per_m2": 4.18, "ended": "as the one given"}], "relaxed_slab_r2SCAN": {"work_function_eV": {"upper_face": 4.36, "lower_face": 3.78}, "outermost_atoms_of_the_upper_face": [{"element": "Al", "depth_ang": 0.0, "moved_outwards_ang": -0.12, "moved_sideways_ang": 0.09, "neighbours_ang": "2 Al at 2.635, 1 Al at 2.725, 2 Nb at 2.756, 1 Nb at 2.977", "bader_charge_e": -0.01}, {"element": "Nb", "depth_ang": 0.78, "moved_outwards_ang": -0.02, "moved_sideways_ang": 0.05, "neighbours_ang": "2 Al at 2.677, 2 Al at 2.756, 3 Al at 2.849, 1 Al at 2.857, 1 Al at 2.977", "bader_charge_e": -0.48}, {"element": "Al", "depth_ang": 1.56, "moved_outwards_ang": 0.07, "moved_sideways_ang": 0.04, "neighbours_ang": "2 Al at 2.635, 2 Al at 2.725, 3 Nb at 2.849, 1 Al at 2.851, 2 Al at 2.925, 1 Nb at 2.969", "bader_charge_e": 0.32}, {"element": "Al", "depth_ang": 2.5, "moved_outwards_ang": 0.0, "moved_sideways_ang": 0.0, "neighbours_ang": "2 Nb at 2.677, 2 Nb at 2.720, 1 Al at 2.725, 1 Al at 2.851, 4 Al at 2.870, 2 Al at 2.925", "bader_charge_e": 0.33}], "outermost_atoms_of_the_lower_face": [{"element": "Al", "depth_ang": 0.0, "moved_outwards_ang": -0.13, "moved_sideways_ang": 0.35, "neighbours_ang": "3 Al at 2.664, 2 Nb at 2.737, 1 Al at 3.087", "bader_charge_e": -0.08}, {"element": "Al", "depth_ang": 0.75, "moved_outwards_ang": 0.0, "moved_sideways_ang": 0.1, "neighbours_ang": "2 Al at 2.667, 2 Al at 2.754, 2 Nb at 2.800, 1 Al at 2.866, 1 Nb at 2.958, 1 Al at 3.087", "bader_charge_e": 0.12}, {"element": "Nb", "depth_ang": 1.59, "moved_outwards_ang": 0.03, "moved_sideways_ang": 0.0, "neighbours_ang": "2 Al at 2.721, 2 Al at 2.737, 2 Al at 2.800, 1 Al at 2.880, 3 Al at 2.904, 1 Al at 2.958", "bader_charge_e": -0.38}], "structure": {"cell_ang": [[3.832, 0.0, 0.0], [1.916, 4.695, 0.0], [0.0, 0.0, 29.1]], "atoms_ang": ["Al 0.000 -4.267 6.380", "Al 0.000 -1.271 7.125", "Nb 0.000 1.565 7.969", "Al -1.916 -0.407 8.905", "Al 0.000 -2.402 9.759", "Al 0.000 0.381 10.621", "Nb 0.000 3.125 11.486", "Al -1.916 1.172 12.372", "Al 0.000 -0.785 13.247", "Al 0.000 1.954 14.121", "Nb 0.000 4.692 14.996", "Al -1.916 2.736 15.871", "Al 0.000 0.779 16.745", "Al 0.000 3.524 17.633", "Nb 0.000 6.265 18.480", "Al -1.916 4.304 19.389", "Al 0.000 2.344 20.248", "Al 0.000 5.037 21.183", "Nb 0.000 7.770 21.968", "Al -1.916 5.949 22.746"]}}, "slab_in_the_wider_cell_r2SCAN": {"cell": "5.07 × 7.42 Å at 73°", "sort": "a stepped cut, which shares the atoms otherwise between the sides", "work_function_eV": 4.42, "moment_muB_per_cell": 2.72, "outermost_atoms_of_either_face": [{"element": "Al", "depth_ang": 0.0, "neighbours_ang": "1 Al at 2.666, 2 Al at 2.681, 2 Nb at 2.732, 1 Al at 3.069", "bader_charge_e": -0.1, "moment_muB": 0.0}, {"element": "Al", "depth_ang": 0.74, "neighbours_ang": "2 Al at 2.685, 1 Al at 2.736, 1 Al at 2.822, 1 Nb at 2.832, 1 Nb at 2.843, 1 Nb at 2.966", "bader_charge_e": 0.02, "moment_muB": -0.01}, {"element": "Al", "depth_ang": 0.75, "neighbours_ang": "2 Al at 2.670, 1 Al at 2.733, 2 Nb at 2.820, 1 Al at 2.835, 1 Nb at 2.952, 1 Al at 3.069", "bader_charge_e": 0.11, "moment_muB": 0.0}, {"element": "Nb", "depth_ang": 1.64, "neighbours_ang": "1 Al at 2.667, 1 Al at 2.678, 1 Al at 2.728, 1 Al at 2.821, 4 Al at 2.846, 1 Al at 2.893, 1 Al at 2.952", "bader_charge_e": -0.34, "moment_muB": 0.36}, {"element": "Nb", "depth_ang": 1.64, "neighbours_ang": "1 Al at 2.674, 1 Al at 2.684, 1 Al at 2.737, 2 Al at 2.824, 2 Al at 2.835, 1 Al at 2.855, 1 Al at 2.872, 1 Al at 2.966", "bader_charge_e": -0.39, "moment_muB": 0.32}], "structure": {"cell_ang": [[1.916, 4.695, 0.0], [-5.748, 4.695, 0.0], [0.0, 0.0, 30.0]], "atoms_ang": ["Al -0.005 -4.173 6.398", "Al 3.839 -2.326 9.730", "Al 0.014 -1.196 7.147", "Al 3.817 -1.221 7.134", "Nb 0.025 1.619 8.037", "Nb 3.814 1.602 8.043", "Al -1.920 -0.331 8.778", "Al 1.925 -0.376 8.920", "Al -0.001 -2.308 9.755", "Al 3.833 -0.784 13.247", "Al -0.013 0.406 10.611", "Al 3.851 0.400 10.614", "Nb 0.000 3.138 11.505", "Nb 3.835 3.133 11.512", "Al -1.914 1.178 12.370", "Al 1.916 1.173 12.367", "Al 0.001 -0.784 13.247", "Al 3.833 0.780 16.746", "Al 0.001 1.955 14.122", "Al 3.833 1.955 14.122", "Nb 0.001 4.693 14.997", "Nb 3.833 4.693 14.997", "Al -1.915 2.737 15.871", "Al 1.917 2.737 15.871", "Al 0.001 0.780 16.746", "Al 3.835 2.305 20.239", "Al -0.001 3.513 17.623", "Al 3.833 3.519 17.626", "Nb 0.001 6.249 18.488", "Nb 3.831 6.254 18.481", "Al -1.902 4.285 19.382", "Al 1.898 4.292 19.379", "Al -0.006 2.323 20.263", "Al 3.838 4.170 23.595", "Al 0.005 5.022 21.216", "Al 3.824 5.068 21.073", "Nb -0.024 7.768 21.956", "Nb 3.852 7.785 21.950", "Al -1.929 5.888 22.846", "Al 1.932 5.913 22.859"]}}, "notes_on_the_results": {"doubts": ["From either of two starts, a single point for PBEsol's value kept under half the moments of the state that it repeats, so it may be another magnetic state's.", "From either of two starts, a single point for RPBE's value kept under half the moments of the state that it repeats, so it may be another magnetic state's.", "r²SCAN gave the host's atoms at the faces moments of up to 0.69 μB, though the crystal isn't a magnet. It tends to overstate metals' magnetism."]}, "run_times": ["r²SCAN relaxation of the crystal, in VASP (4 atoms): 722 s on 16 vCPUs (Intel Xeon).", "a search of cuts and their faces on the learned potential PET-MAD, 2 runs (20 atoms): 228 to 310 s each on 16 vCPUs (AMD EPYC, Intel Xeon).", "r²SCAN relaxation of a slab, in VASP, 2 runs (20 atoms): 1,169 to 1,457 s each on 16 vCPUs (AMD EPYC, Intel Xeon).", "r²SCAN trial of moments, in VASP (20 atoms): 1,165 s on 16 vCPUs (AMD EPYC).", "r²SCAN relaxation of a slab, from a shake, in VASP (20 atoms): 1,980 s on 16 vCPUs (AMD EPYC).", "r²SCAN single point of a slab, in VASP, 3 runs (20 atoms): 396 to 1,499 s each on 16 vCPUs (AMD EPYC).", "r²SCAN single point of the closed cell, in VASP (20 atoms): 698 s on 16 vCPUs (AMD EPYC).", "r²SCAN single point of a partly opened cut, in VASP, 11 runs (20 atoms): 432 to 10,886 s each on 16 vCPUs (AMD EPYC, Intel Xeon).", "PBEsol relaxation of the crystal, in VASP (4 atoms): 96 s on 16 vCPUs (AMD EPYC).", "PBEsol single point of the closed cell, in VASP (20 atoms): 313 s on 16 vCPUs (AMD EPYC).", "PBEsol single point of a slab, in VASP, 3 runs (20 atoms): 504 to 978 s each on 16 vCPUs (AMD EPYC).", "PBEsol single point of a partly opened cut, in VASP (20 atoms): 318 s on 16 vCPUs (AMD EPYC).", "RPBE relaxation of the crystal, in VASP (4 atoms): 73 s on 16 vCPUs (AMD EPYC).", "RPBE single point of the closed cell, in VASP (20 atoms): 400 s on 16 vCPUs (AMD EPYC).", "RPBE single point of a slab, in VASP, 3 runs (20 atoms): 337 to 1,746 s each on 16 vCPUs (AMD EPYC, Intel Xeon).", "RPBE single point of a partly opened cut, in VASP (20 atoms): 432 s on 16 vCPUs (AMD EPYC).", "r²SCAN+rVV10 single point of the closed cell, in VASP (20 atoms): 564 s on 16 vCPUs (Intel Xeon).", "r²SCAN+rVV10 single point of a slab, in VASP, 2 runs (20 atoms): 1,027 to 1,342 s each on 16 vCPUs (AMD EPYC).", "r²SCAN+rVV10 single point of a partly opened cut, in VASP (20 atoms): 530 s on 16 vCPUs (Intel Xeon).", "r²SCAN single point of a slab, in VASP, 3 runs (20 to 40 atoms): 465 to 2,984 s each on 32 vCPUs (AMD EPYC).", "a search of faces in a wider cell on the learned potential PET-MAD, 4 runs (40 atoms): 473 to 1,501 s each on 16 vCPUs (AMD EPYC).", "r²SCAN relaxation of a slab, in VASP, 5 runs (40 atoms): 847 to 6,298 s each on 32 vCPUs (AMD EPYC, Intel Xeon).", "PBEsol single point of a slab, in VASP, 3 runs (40 atoms): 1,462 to 3,333 s each on 32 vCPUs (AMD EPYC, Intel Xeon).", "RPBE single point of a slab, in VASP, 3 runs (40 atoms): 1,288 to 3,163 s each on 32 vCPUs (AMD EPYC).", "r²SCAN+rVV10 single point of a slab, in VASP, 2 runs (40 atoms): 2,635 to 3,577 s each on 32 vCPUs (Intel Xeon).", "r²SCAN phonons and stiffness of the unstrained crystal, in VASP (32 atoms): 5,126 s on 32 vCPUs (AMD EPYC)."]}